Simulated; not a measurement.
{"formula": "Ti3MoC4", "space_group": "R-3m", "property": "surface energy and work function", "of": {"face": "(0 1 -1 2)", "termination": "half a plane of C, with half a plane of Ti at 0.65 Å, half a plane of C at 1.30 Å and TiMo at 1.96 Å beneath it as cut"}, "method": {"name": "r²SCAN on a slab", "program": "dft", "known_error": "In our r²SCAN tests, work functions were 0.2 eV too low on average and up to 0.7 (37 faces of 16 crystals), and five elements' mean surface energies within 21% of measurement; compounds' are untested."}, "notes": ["The surface stress is rough: in our test on one face of a metal, it went from 0.8 to 1.9 N/m with the mesh and the thickness.", "The cut isn't flat, but goes round some atoms.", "The slab is bare and stoichiometric. A learned potential (PET-OMat) chose its cut and starting positions, from which r²SCAN relaxed it. A reconstruction may have been missed, and no other thickness was tried."], "caution": "The crystal's structure or ground state is in some doubt; see the notes after the results.", "values": {"surface_energy_J_per_m2": 2.83, "work_function_eV": 4.83, "tensile_surface_stress_averaged_over_directions_N_per_m": 1.5, "outer_atoms_move_out_from_slab_middle_A": {"C": -0.23}}, "structure": {"cell": {"a": 3.056, "c": 30.126}, "sites": [["Ti", "3a", 0, 0, 0], ["Ti", "6c", 0, 0, 0.2504], ["Mo", "3b", 0, 0, 0.5], ["C", "6c", 0, 0, 0.1247], ["C", "6c", 0, 0, 0.375]], "relaxed_in": "r²SCAN", "starting_structure": "a calculated one, made by putting other elements into a structure from the Materials Project or the Crystallography Open Database and relaxing it with the learned potential PET-OMat", "slab": {"atoms": 32, "thickness_A": 10.4, "surface_cell": {"a": 3.06, "b": 10.2, "gamma": 90.0}}}, "ground_state": {"method": "r²SCAN", "program": "dft", "energy_above_hull_meV_per_atom": 62, "magnetic_order": "none"}, "notes_on_the_results": {"notes": ["The cut breaks 32.1 Ti–Ti (3.06 Å), 19.3 Ti–C (2.16 to 2.17 Å), 12.8 Mo–C (2.17 Å), 6.4 Mo–Mo (3.06 Å) and 6.4 Ti–Mo (3.08 Å) bonds per nm², for the two new faces together.", "The remaining notes are on the crystal's structure and ground state.", "Another structure of this formula, one from Alexandria in space group I4/mmm, lies 20 meV per atom below the crystal."]}, "run_times": {"this_property": ["The learned potential PET-OMat, first guess at the structure, which DFT may not use (8 atoms): 12 s on 4 vCPUs (Intel Xeon).", "The learned potential PET-OMat, screening and relaxations of candidate slabs, 3 runs (at most 112 atoms): from 28 s (1 face) to 1.9 min (13 faces) on 16 vCPUs, summing to 3.0 min.", "r²SCAN relaxation in a fixed cell (40 atoms, 36 k-points, cell with vacuum, 6 steps): 4 s on one H100 GPU.", "r²SCAN single point, 2 runs: 42 s (8 atoms, 2,700 k-points) and 2.5 min (40 atoms, 90 k-points, cell with vacuum) on 4 vCPUs.", "r²SCAN relaxation in a fixed cell, 2 runs (32 atoms, cell with vacuum, 5 steps): 25 s (84 k-points) and 30 s (48 k-points) on 16 vCPUs (AMD EPYC).", "r²SCAN single point, 4 runs: from 23 s (8 atoms, 2,700 k-points) to 43 s (16 atoms, 1,386 k-points) on 16 vCPUs (AMD EPYC), summing to 2.3 min.", "Together these used 1.9 vCPU-hours and 4 s of an H100.", "These runs were for 3 cuts of its faces together."]}}